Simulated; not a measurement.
{"formula": "CaBi2O5", "space_group": "P2_1/c", "property": "electric field gradients and quadrupole couplings", "method": {"name": "r²SCAN", "program": "dft", "known_error": "In our tests on 74 crystals, 83 quadrupole couplings of various elements lay typically 10% from the measured ones, and within 25% four times in five, though small ones can be far off."}, "notes": ["The gradients are for atoms at rest. Vzz is the tensor's principal value of largest size. A coupling is the size of eQVzz/h, for the isotope's tabulated quadrupole moment Q (Stone, IAEA, INDC(NDS)-0833, 2021, and for Bi arXiv:2503.19488). A site's number counts its element's sites in the structure's order. The gradients are calculated with harder PAW data than usual, which can change the gradients at elements other than Bi by about a tenth.", "Spin–orbit coupling is left out, which can move the gradients at and beside Bi. In our tests it moved some heavy elements' by next to nothing, and Bi's in Bi₂Se₃ by over half.", "The remaining notes are on the crystal's structure and ground state.", "The gap in r²SCAN is typically 20 to 30% too narrow, by our tests."], "caution": "Some of these results are doubtful; see the notes after them.", "structure": {"cell": {"a": 5.867, "b": 11.841, "c": 8.886, "beta": 108.84}, "sites": [["Ca", "4e", 0.035, 0.0949, 0.1663], ["Bi", "4e", 0.3833, 0.6231, 0.0523], ["Bi", "4e", 0.4574, 0.0977, 0.8537], ["O", "4e", 0.2178, 0.5484, 0.1904], ["O", "4e", 0.2288, 0.7222, 0.49], ["O", "4e", 0.2724, 0.0272, 0.013], ["O", "4e", 0.3049, 0.2051, 0.3483], ["O", "4e", 0.3446, 0.5336, 0.8488]], "relaxed_in": "r²SCAN", "starting_structure": "a calculated one from the Alexandria database"}, "values": {"sites": {"Ca": {"Vzz_1e21_V_per_m2": 2.6, "asymmetry": 0.82, "isotope": "43Ca", "quadrupole_coupling_size_MHz": 2.56, "highest_NQR_line_MHz": 0.509}, "Bi1": {"Vzz_1e21_V_per_m2": -23.7, "asymmetry": 0.84, "Vzz_axis": "at 39° to its shortest bond (to O)", "isotope": "209Bi", "quadrupole_coupling_size_MHz": 242, "highest_NQR_line_MHz": 37.9}, "Bi2": {"Vzz_1e21_V_per_m2": -38.5, "asymmetry": 0.23, "Vzz_axis": "at 36° to its shortest bond (to O)", "isotope": "209Bi", "quadrupole_coupling_size_MHz": 393, "highest_NQR_line_MHz": 65.2}, "O1": {"Vzz_1e21_V_per_m2": 15.0, "asymmetry": 0.16, "isotope": "17O", "quadrupole_coupling_size_MHz": 9.27, "highest_NQR_line_MHz": 2.77}, "O2": {"Vzz_1e21_V_per_m2": 12.4, "asymmetry": 0.22, "isotope": "17O", "quadrupole_coupling_size_MHz": 7.69, "highest_NQR_line_MHz": 2.28}, "O3": {"Vzz_1e21_V_per_m2": -5.1, "asymmetry": 0.88, "isotope": "17O", "quadrupole_coupling_size_MHz": 3.16, "highest_NQR_line_MHz": 0.851}, "O4": {"Vzz_1e21_V_per_m2": 14.4, "asymmetry": 0.07, "isotope": "17O", "quadrupole_coupling_size_MHz": 8.92, "highest_NQR_line_MHz": 2.67}, "O5": {"Vzz_1e21_V_per_m2": 11.9, "asymmetry": 0.39, "isotope": "17O", "quadrupole_coupling_size_MHz": 7.39, "highest_NQR_line_MHz": 2.16}}}, "ground_state": {"method": "r²SCAN", "program": "dft", "energy_above_hull_meV_per_atom": 118, "magnetic_order": "none"}, "notes_on_the_results": {"notes": ["By Löwdin's projections, Bi1's p orbital along the axis of Vzz holds 0.57 electrons, and the two across it 0.57 each on average; Bi2's p orbital along the axis of Vzz holds 0.60 electrons, and the two across it 0.50 each on average. These counts move charge from anions to cations, so they compare only between sites with like neighbours, and to about 0.03 electron. In our tests an imbalance of under 0.2 electron followed the gradient poorly.", "Where the asymmetry is near 1, Vzz's sign and axis say little.", "The remaining notes are on the crystal's structure and ground state.", "Another structure of this formula, one from the Materials Project in space group Pbca, lies 110 meV per atom below the crystal."]}, "run_times": {"this_property": ["r²SCAN single point with electric field gradients (32 atoms, 80 k-points, 800 eV cutoff): 70 s on 16 vCPUs (AMD EPYC).", "r²SCAN single point (32 atoms, 80 k-points): 42 s on 16 vCPUs (AMD EPYC).", "Together these used 30 vCPU-minutes."]}}